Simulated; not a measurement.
{"formula": "CaMgNiH4", "space_group": "P2_13", "property": "large polarons", "method": {"name": "r²SCAN, by Fröhlich's model and Feynman's solution of it, from the band masses, the Born charges and the vibrations at Γ", "program": "dft", "known_error": "In our tests on six simple semiconductors and halides, the electrons' coupling lay within 20% of the value that follows from measurements in five (listed by Devreese, arXiv:cond-mat/0004497) and was half of it in CuCl (whose measured phonon we took from memory), and holes, edges of d or f bands and compounds of Pb, Bi or Po weren't tested."}, "notes": ["Masses are in electron masses, at the polar phonons' energy from each band edge, and α is the Fröhlich coupling. The model leaves out short-range forces, which can trap a carrier whatever its α.", "Here k is in the reciprocal vectors of the cell that is given.", "The remaining notes are on the crystal's structure and ground state.", "The gap in r²SCAN is typically 20 to 30% too narrow, by our tests."], "values": {"electron_frohlich_coupling": 3.87, "electron_polaron_binding_meV": 134, "electron_polaron_mass_m_e": null, "hole_frohlich_coupling": 3.59, "hole_polaron_binding_meV": 124, "hole_polaron_mass_m_e": null, "mean_longitudinal_polar_phonon_meV": 33}, "structure": {"cell": {"a": 6.697}, "sites": [["Ca", "4a", 0.3212, 0.3212, 0.3212], ["Mg", "4a", 0.6643, 0.6643, 0.6643], ["Ni", "4a", 0.0461, 0.0461, 0.0461], ["H", "4a", 0.9103, 0.9103, 0.9103], ["H", "12b", 0.0483, 0.561, 0.2407]], "relaxed_in": "r²SCAN", "starting_structure": "a calculated one from the Materials Project"}, "ground_state": {"method": "r²SCAN", "program": "dft", "energy_above_hull_meV_per_atom": 0, "magnetic_order": "none"}, "notes_on_the_results": {"notes": ["ε∞ is 6.48 and ε₀ is 23.4, and 1/ε∞ − 1/ε₀, as a mean over directions, is 0.112. The longitudinal polar modes that screen most lie between 12 and 90 meV. One mean stands for them only roughly.", "Electrons, at a point near k = (0.27, 0, 0): the conductivity mass is 2.2, and α uses ⟨√m⟩² = 2.5. Summed over the polar modes, α is 3.87, and with a mean phonon of 33 meV the length √(ħ/2mω) is 6.8 Å. The polaron is bound by 134 meV, and its mass is 6.5. With the band's anisotropy, the coupling adds to the polaron's mass, to first order, as α = 4.45 would in a round band. By direction and band, the masses run from about 1.5 to 5.6 or more, so one mass stands for them only roughly. The band is no ellipsoid, and by a rough estimate its warping could change the polaron's mass by over a fifth. So the polaron's mass counts as no value.", "Holes, at a point near k = (0.4, 0.4, 0): the conductivity mass is 1.6, and α uses ⟨√m⟩² = 2.1. Summed over the polar modes, α is 3.59, and with a mean phonon of 33 meV the length √(ħ/2mω) is 7.4 Å. The polaron is bound by 124 meV, and its mass is 4.8. With the band's anisotropy, the coupling adds to the polaron's mass, to first order, as α = 4.74 would in a round band. By direction and band, the masses run from about 0.63 to 7.0 or more, so one mass stands for them only roughly. The band is no ellipsoid, and by a rough estimate its warping could change the polaron's mass by over a fifth. So the polaron's mass counts as no value.", "Each band within 0.12 eV of an edge is calculated out to 0.4 Å⁻¹ from it, and interpolated smoothly between the calculated directions. The conductivity mass is from the carriers' mean squared speed in those bands, by Boltzmann's weights. Their kT is set to two fifths of the phonons' energy, so that a parabolic band's current would be carried at that energy.", "For the coupling and the range of masses, a band is taken as a parabola in each direction, which understates α and the polaron's mass where it flattens further out. Where it doesn't reach the phonons' energy, the parabola is fitted where it comes nearest to that, and is rough. In the coupling, a split-off band counts by its Boltzmann factor at 300 K, or is left out if it's over 0.04 eV away and flat in some direction. A polaron's mass is the conductivity mass times the factor that Feynman's whole solution gives for the ellipsoid that best fits its band."]}, "run_times": {"this_property": ["r²SCAN DFPT Γ-point phonons, permittivity and Born charges with their ground state (28 atoms, 54 k-points, further k-points of its own for the field's response): 55 s on 16 vCPUs (AMD EPYC).", "r²SCAN DFPT Γ-point phonons with their ground state (28 atoms, 250 k-points): 2.4 min on 16 vCPUs (AMD EPYC).", "r²SCAN single point with band energies, 2 runs (28 atoms, 32 k-points): 15 s (bands at 99 k-points) and 32 s (bands at 196 k-points) on 16 vCPUs (AMD EPYC).", "r²SCAN single point with band energies (28 atoms, 32 k-points, bands at 1 k-point): 10 s on 4 vCPUs (AMD EPYC).", "r²SCAN single point with band energies (28 atoms, 32 k-points, bands at 197 k-points): 1.7 min on 4 vCPUs (Intel Xeon).", "Together these used 74 vCPU-minutes."]}}